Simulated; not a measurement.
{"formula": "NiS", "space_group": "R3m", "property": "relaxed structure and ground state", "method": {"name": "r²SCAN", "program": "VASP 6.6.1", "in_general": "The crystal is relaxed with density functional theory in VASP, a plane-wave PAW code, using r²SCAN, a meta-GGA functional, with spin. DFT starts from a learned potential's guess (PET-MAD or PET-OMat) where that lies near the starting structure, and from the starting structure too where the guess goes far. A few collinear magnetic orders are tried wherever a moment survives, and the relaxation keeps the starting symmetry unless such an order lowers it. All this is at 0 K, for perfectly ordered crystals, without zero-point energy, spin–orbit coupling, a Hubbard U or long-range dispersion forces. VASP gives the energies, forces and stresses, and our own optimiser moves the atoms and the cell, with the stress corrected for the finite cutoff.", "caveats": ["In our tests r²SCAN made most magnetic metals' net moments too large, a few by over half. A weak moment can be several times too large, and even a large one may not be real.", "The ground state's runs didn't search the filling of the open d or f shell, so a state of lower energy, perhaps with a gap, may have been missed."]}, "notes": ["In our tests r²SCAN made most magnetic metals' net moments too large, a few by over half. A weak moment can be several times too large, and even a large one may not be real."], "structure": {"cell": {"a": 9.58, "c": 3.16}, "sites": [["Ni", "9b", 0.0874, 0.9126, 0], ["S", "9b", 0.2212, 0.7788, 0.141]], "relaxed_in": "r²SCAN", "starting_structure": "a measured one from the Crystallography Open Database", "before_relaxation": {"space_group": "R3m", "cell": {"a": 9.607, "c": 3.143}, "sites": [["Ni", "9b", 0.0877, 0.9123, 0], ["S", "9b", 0.2211, 0.7789, 0.1421]]}}, "values": {"volume_Å3_per_atom": 13.95, "density_g_per_cm3": 5.4, "formation_energy_eV_per_atom": -0.456, "cohesive_energy_eV_per_atom": 4.24, "band_gap_eV": 0.0, "magnetic_order": "antiferromagnetic", "net_spin_moment_μB_per_formula_unit": 0.0, "largest_atomic_spin_moment_μB": 0.64}, "measured": ["Measured at an unlisted temperature: a = 9.607 Å and c = 3.143 Å (Grice and Ferguson, The Canadian Mineralogist 12, 248, 1974; COD 9004078). The relaxed volume is the same. In the measured cell, the relaxed fractional coordinates put every atom within 0.01 Å of its measured place."], "notes_on_the_results": {"notes": ["Relaxed NiS: space group R3m, 6 atoms in the primitive cell, 13.95 Å³ per atom, 5.40 g/cm³", "Neighbours: Ni has 5 S (2 at 2.26, 1 at 2.27 and 2 at 2.37 Å) and 2 Ni at 2.51 Å. S has 5 Ni (2 at 2.26, 1 at 2.27 and 2 at 2.37 Å).", "Formation energy: −0.456 eV per atom, from ferromagnetic fcc Ni (space group Fm-3m) and orthorhombic S₈ (space group Fddd).", "Cohesive energy: 4.24 eV per atom, from free atoms. The elements' own are Ni 4.63, S 2.93. These all leave out spin–orbit coupling, which usually lowers a free atom's energy more than a bound one's, and so would probably lower the crystal's cohesive energy by up to about 0.06 eV per atom.", "Magnetism: antiferromagnetic, with no net moment. Spins are parallel out to 2.51 Å, and opposed in all of the Ni–Ni pairs at 3.16 Å and in all at 3.73 Å. The spins form alternating (001) layers, 1.1 Å apart. The moments within atomic spheres, whose radii are about 0.4 of each atom's shortest bond and so grow with it, are Ni ±0.64 μB. DFT often gives a metal weak moments that the real one lacks, so these may not be real.", "This is the lowest state found from eight collinear starts. On the structure relaxed from parallel spins, rougher runs with fewer k-points give the states these energies in meV per Ni, by the share of Ni–Ni pairs that are opposed: this order (all at 3.13 Å and all at 3.71 Å), −4.9; all at 3.13 Å and 1/3 at 3.71 Å (0.5 μB on Ni), −2.8; no moments, 0. With each relaxed and with the full k-points, this state lies 6.9 meV per Ni below the state without moments.", "Band gap (r²SCAN): none, so it is a metal. The density of states at the Fermi level, averaged over about 0.1 eV, is 0.33 per eV per atom."]}, "run_times": {"this_calculation": ["VASP, r²SCAN single point, 9 runs: from 81 s (6 atoms, 54 k-points, spin-polarised, light settings) to 14 min (12 atoms, 175 k-points, spin-polarised, light settings) on 4 vCPUs, summing to 45 min.", "VASP, r²SCAN single point, 5 runs (12 atoms, spin-polarised): from 7.0 min to 59 min (both of those: 180 k-points, light settings) on 16 vCPUs, summing to 1.9 h.", "The learned potential PET-OMat, finite-difference Hessian to precondition DFT's relaxation, 6 runs: from 10 s to 13 s (both of those: 6 atoms) on 4 vCPUs (AMD EPYC), summing to 68 s.", "VASP, r²SCAN relaxation (6 atoms, 250 k-points, 3 steps): 4.3 min on 4 vCPUs (Intel Xeon).", "VASP, r²SCAN relaxation, 4 runs (spin-polarised): from 4.6 min (6 atoms, 250 k-points, 3 steps) to 39 min (12 atoms, 135 k-points, 4 steps) on 16 vCPUs (AMD EPYC), summing to 79 min.", "VASP, r²SCAN relaxation (12 atoms, 448 k-points, spin-polarised, 2 steps): 20 min on 32 vCPUs (AMD EPYC).", "VASP, r²SCAN single point with band energies (12 atoms, 448 k-points, bands at 103 k-points, spin-polarised): 12 min on 16 vCPUs (AMD EPYC).", "Together these used 68 vCPU-hours."]}}